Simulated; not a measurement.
{"formula": "Ag8OF6", "space_group": "R-3", "property": "optical response and colour of a metal", "method": {"name": "r²SCAN", "program": "dft", "known_error": "In our tests on 21 metals, its reflectance near 633 nm missed the measured one by 4 percentage points in the median, but by 19 to 28 in copper, TiN and AuAl₂, and in an earlier test by 38 in VN."}, "notes": ["The spectrum is that of independent particles, without local fields or spin–orbit coupling. The free electrons' damping isn't calculated, but taken as 0.1 eV. The transitions between bands are smeared by 0.1 eV, and their lifetimes, which would smooth peaks and dips, are left out.", "A reflectance is a flat surface's at normal incidence, and the colour is that of its mirror reflection in daylight. They and ε are means over polarisations. The film is free-standing and has that mean ε, and the sunlight is AM1.5G. The sphere is far smaller than the wavelength, and a value for a range is a mean over photon energy.", "r²SCAN puts the filled d bands of Ag too high, so any transitions from them begin too low, in a true metal by some tenths of an eV.", "The remaining notes are on the crystal's structure and ground state.", "r²SCAN puts Cu's and Ag's filled d levels too high, so such a compound's gap is typically 1 to 2 eV too narrow, and can close."], "caution": "Some of these results are doubtful; see the notes after them.", "values": {"unscreened_plasma_energy_of_free_electrons_eV": null, "polarisation_of_plasmon_and_onset": "none, as they are those of the mean ε", "lowest_plasmon_eV": null, "interband_onset_eV": null, "reflectance_percent": {"450 nm": 16, "550 nm": 18, "633 nm": 20, "650 nm": 20}, "permittivity_at_633_nm": {"ε1": 5.4, "ε2": 3.1}, "interband_ε2": {"0.5 eV": 2.2, "0.75 eV": 1.8, "1 eV": 2.1, "1.25 eV": 2.4, "1.5 eV": 2.7, "2 eV": 3.2, "3 eV": 2.5, "5 eV": 3.0}, "colour_CIELAB": {"L*": 50, "a*": 2, "b*": 5, "C*": 5}, "sunlight_absorbed_by_an_opaque_piece_percent": 81, "daylight_through_a_10_nm_film_percent": 70, "width_of_hyperbolic_range_eV": 0.0, "absorption_of_a_small_sphere_in_water_um2_per_um3": {"400 to 700 nm": 11, "700 to 1350 nm": 3.7}, "mean_interband_ε2_from_800_to_2500_nm": 2.2}, "structure": {"cell": {"a": 8.66, "c": 10.352}, "sites": [["Ag", "6c", 0, 0, 0.3573], ["Ag", "18f", 0.014, 0.2067, 0.1382], ["O", "3a", 0, 0, 0], ["F", "18f", 0.0169, 0.2708, 0.6132]], "relaxed_in": "r²SCAN", "starting_structure": "a calculated one from the Alexandria database"}, "ground_state": {"method": "r²SCAN", "program": "dft", "energy_above_hull_meV_per_atom": 32, "magnetic_order": "none"}, "notes_on_the_results": {"notes": ["In this method it is a semimetal, whose few free carriers depend on how the Fermi level is smeared. Their plasma energy comes out about 0.5 eV, which is too rough to count as a value, and the plasmon gets none either.", "Up to 8 eV, the mean ε₂ of the transitions between bands has local peaks of 3.7 at 2.1 eV and 3.7 at 4.0 eV. It is already over 1 at 0.3 eV, the lowest energy that is looked at, so no onset is given.", "The absorption of a small sphere of it in water has no strong, clear peak between 0.5 and 5 eV, but rises to 32 μm² per μm³ by 5 eV. The sphere's plasmon needs ε₁ near −3.5 and a small ε₂."]}, "run_times": {"this_property": ["r²SCAN single point with independent-particle optics (15 atoms, 250 k-points, 69 empty bands): 35 min on 16 vCPUs (AMD EPYC)."]}}